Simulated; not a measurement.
{"series": "Crystals of M(C8H10O)(acac)2 (C8H10O is C1=CC2CC=CC(C1)O2; acac is CC(=O)C=C(C)[O-])", "what_changes": "the metal M, or the crystal's form", "about": "These values are gathered from the members' own records, and the series may have further members that aren't given here. A pair of members is compared in the methods that have both. The methods disagree on it if two put it in opposite orders, each by more than any stated margin, and it's otherwise too close to tell if one is within that margin. Signs are counted likewise. A percentage is null where the mean size is within the margin. Agreement between methods doesn't show that they're right.", "quantities": [{"quantity": "the static energy of sublimation, in kJ/mol", "methods_and_checks": ["Plane-wave PAW DFT in VASP 6.6.1, at 520 eV, without spin–orbit coupling. rev-vdW-DF2 relaxed the crystal, with its cell and in its starting symmetry unless a mode at Γ proved clearly unstable, and the free molecule. r²SCAN-D4, r²SCAN+rVV10 and, in all but the dearest crystals, PBE0-D4 are single points on those structures. The compound is taken to stay this crystal and to evaporate whole: melting, other crystal forms, the loss of a ligand and decomposition weren't calculated, so a value doesn't show that it can be sublimed. In a check against measurements, rev-vdW-DF2 met our marks for enthalpies and temperatures, but missed our mark for changes between like compounds. They're mostly halides, carbonyls, cyclopentadienyls and β-diketonates, with no amide or alkoxide. Some vibrations, single points and gases' shapes were redone after its first scores. On 69 measured crystals the enthalpy's mean error was 13% in rev-vdW-DF2, 13% in r²SCAN-D4, 19% in r²SCAN+rVV10 and 11% in PBE0-D4, with biases of +8%, +3%, +17% and +3%. Part of that is the measurements', as two of one compound differ by 13% on average, in the 39 that have several. In rev-vdW-DF2 the change between 92 like pairs was off by 14 kJ/mol (81% of its mean size), with the right sign in 40 of the 53 changes of 10 kJ/mol or more. On 29, the kelvins at which a measured pressure is reached were off by 8%, 12%, 8% and 12%, in that order of methods, and the pressures by a mean 1.0, 1.6, 1.0 and 1.7 powers of ten. For the 16 metal-organics, hypothetical packings included, log10 of the calculated pressure over the measured one averaged +1.2, +1.9, +0.1 and +2.4, and 9 M(acac)3's entropies of sublimation were 12 to 20% too high, which r²SCAN+rVV10's high enthalpies offset. Hypothetical packings were off by 24% in 25 enthalpies and 15% in 6 temperatures, in rev-vdW-DF2. The worst temperature, ZrBr4's, was off by -44%."], "members": [{"member": "Ru(C8H10O)(acac)2 in P-1, COD 1512073", "rev-vdW-DF2": 144.9, "r²SCAN-D4": 131.1, "r²SCAN+rVV10": 152.4, "PBE0-D4": 124.2}, {"member": "Os(C8H10O)(acac)2 in P-1, hypothetical, packed as its analogue in COD 1512073", "note": "One k-point may be too few for the crystal's vibrations (its gap is 2.0 eV, and their cell has forces of up to 0.06 eV/Å), so the entropy and its lowest modes are less sure.", "rev-vdW-DF2": 147.7, "r²SCAN-D4": 134.3, "r²SCAN+rVV10": 155.2, "PBE0-D4": 129.0}], "agreement": {"margin": 2.0, "all methods": {"on_each_member's_sign": {"agree": 2, "disagree": 0}, "on_each_pair's_order": {"agree": 1, "disagree": 0}}, "r²SCAN-D4 against rev-vdW-DF2": {"on_each_member's_sign": {"agree": 2, "disagree": 0}, "on_each_pair's_order": {"agree": 1, "disagree": 0}, "mean_difference": -13.6, "mean_absolute_difference_as_percent_of_the_mean_size": 9.3, "mean_absolute_difference_in_changes_between_members_as_percent_of_their_mean_size": 14.3}, "r²SCAN+rVV10 against rev-vdW-DF2": {"on_each_member's_sign": {"agree": 2, "disagree": 0}, "on_each_pair's_order": {"agree": 1, "disagree": 0}, "mean_difference": 7.5, "mean_absolute_difference_as_percent_of_the_mean_size": 5.1, "mean_absolute_difference_in_changes_between_members_as_percent_of_their_mean_size": 0.0}, "PBE0-D4 against rev-vdW-DF2": {"on_each_member's_sign": {"agree": 2, "disagree": 0}, "on_each_pair's_order": {"agree": 1, "disagree": 0}, "mean_difference": -19.7, "mean_absolute_difference_as_percent_of_the_mean_size": 13.5, "mean_absolute_difference_in_changes_between_members_as_percent_of_their_mean_size": 71.4}}}]}